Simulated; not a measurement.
{"formula": "Ag2GeO3", "space_group": "P2_12_12_1", "property": "point defect", "of": {"defect": "Cl on O's site", "site": ["O", "4a", 0.1516, 0.9154, 0.959]}, "method": {"name": "HSE06 supercell at one k-point, with the atoms held where r²SCAN left them after a search in PBEsol, and corrected for its size", "program": "VASP 6.6.1, with our DFT code for the band gap and the permittivities, and pydefect 0.10.1 for the correction", "known_error": "Twenty donors' levels were 0.13 eV from measured ones on average, but the eight deeper than 0.1 eV were 0.3 off and the worst 1.2."}, "notes": ["Only the nearest neighbours are listed, so longer bonds may be left out.", "A shallow level's depth isn't the hybrid's own, since the model takes its mass and permittivity from the study in r²SCAN.", "The remaining notes are on the crystal's structure and ground state.", "r²SCAN puts Cu's and Ag's filled d levels too high, so such a compound's gap is typically 0.8 to 1.5 eV too narrow, and can close."], "caution": "Some of these results are doubtful; see the notes after them.", "values": {"host_band_gap_eV": 1.31, "stable_charges": [1, 0], "further_charges_may_be_stable": true, "transition_levels": [{"charges": "+1/0", "above_valence_band_eV": 1.23, "below_conduction_band_eV": 0.09, "kind": "shallow donor"}]}, "structure": {"cell": {"a": 4.655, "b": 6.985, "c": 10.569}, "sites": [["Ag", "4a", 0.0174, 0.1039, 0.2729], ["Ag", "4a", 0.0905, 0.1292, 0.6245], ["Ge", "4a", 0.019, 0.6319, 0.5646], ["O", "4a", 0.1516, 0.9154, 0.959], ["O", "4a", 0.1945, 0.6436, 0.7107], ["O", "4a", 0.2279, 0.3282, 0.9404]], "relaxed_in": "r²SCAN", "starting_structure": "a calculated one from the Materials Project"}, "ground_state": {"method": "r²SCAN", "program": "our DFT code", "energy_above_hull_meV_per_atom": 15, "magnetic_order": "none"}, "notes_on_the_results": {"notes": ["Charges from +1 to −1 were calculated, in a supercell of 96 atoms whose images lie 11.6 Å apart. There, at one mean-value k-point, away from Γ, VASP relaxed ten defect structures with PBEsol, and then, with r²SCAN, the best at each charge that the defect held. A relaxation stops, often at its first step in the second functional, once it is predicted to gain under 4 meV more in the first or 8 meV in the second, and that gain is counted. One that runs out of steps may have up to 50 meV left. The size correction (after Kumagai and Oba) uses a static permittivity of 9.2 to 9.7 by axis, from our DFT code's perturbation theory with r²SCAN. That functional gives this crystal a direct gap of only 0.51 eV, so the permittivity is a rough one, from a coarse k-mesh that avoids the points of high symmetry. Of three sites it is on the one that is lowest at a charge of +1, by 0.17 and 1.13 eV in PBEsol. Its other charges were started only there, and on another site its levels may differ.", "VASP then ran HSE06 on two of the defect's structures and on the perfect cell, with the atoms held. Those are the states that were stable in r²SCAN or might become so, and the hybrid hasn't tested any other charge. The valence-band top is the perfect cell's highest level, moved by r²SCAN's step from its k-point to the true top, and the gap of 1.3 eV is HSE06's by our DFT code.", "As the Fermi level rises through the gap, the defect's charge goes from +1 to 0. (+1/0) is shallow: no deeper state of its electron was found, and a hydrogen-like model with a calculated band mass of 0.55 free-electron masses binds it by roughly 0.085 eV. No negative state was found to be stable in the gap.", "Counting from the valence-band top, the study from r²SCAN's energies, in the same gap, has (+1/0) shallow, about 0.085 eV from the conduction-band bottom by a hydrogen-like model.", "At a charge of +1, it has 1 Ge at 2.21 Å and 3 Ag at 2.40 to 2.83 Å, where O had 1 Ge at 1.73 Å and 3 Ag at 2.14 to 2.50 Å.", "In HSE06 some of the charge is in a band at a charge of 0, so that state is left out.", "At a charge of −1 the extra electrons spread widely from each of the search's usual starting structures that settled in PBEsol, whose conduction band lies too low. So four distorted starting structures were relaxed again at a k-point where that band lies 0.51 eV higher. None gave a settled structure with those electrons localised in the gap. A DX centre isn't ruled out.", "These further numbers aren't settled. A state at a charge of 0 isn't counted, since some of the charge is in a band. If it is counted, then by HSE06's own states, at +1 and 0, (+1/0) lies 0.30 eV inside the conduction band. The energy of so spread an electron depends on the cell. At its one k-point, the perfect crystal's lowest empty level lies 0.55 eV above the conduction-band bottom, and the electron gains up to 0.10 eV by exchange with itself."]}, "run_times": {"this_property": ["Our DFT code, r²SCAN single point (24 atoms, 36 k-points): 24 s on 4 vCPUs (AMD EPYC).", "Our DFT code, HSE06 single point with band energies (24 atoms, 64 k-points, bands at 1 k-point): 2.7 min on 32 vCPUs (AMD EPYC).", "Our DFT code, r²SCAN single point with band energies (24 atoms, 64 k-points, bands at 4 k-points): 1.7 min on 4 vCPUs (Intel Xeon).", "Our DFT code, r²SCAN DFPT permittivity and Born charges with their ground state (24 atoms, 30 k-points): 5.7 min on 16 vCPUs (AMD EPYC).", "Our DFT code, r²SCAN DFPT Γ-point phonons with their ground state (24 atoms, 30 k-points): 79 min on 16 vCPUs (AMD EPYC).", "pydefect, finite-size charge corrections, 10 runs: 2 to 3 s each on 4 vCPUs, summing to 22 s.", "Its runs, timed or not, include those on the perfect crystal, and the semilocal search for the defect's structures."]}}